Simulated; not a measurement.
{"material": "Ni₃Ge on 3C-SiC(001)", "family": "contacts to silicon carbide", "design": {"semiconductor": "3C-SiC", "face": "(001)", "contact": "Ni3Ge"}, "name": "Ni₃Ge on 3C-SiC(001)", "semiconductor": "3C-SiC", "semiconductor_face": "(001)", "contact": "Ni3Ge", "contact_structure": "Cu₃Au type", "contact_space_group": "Pm-3m", "spin": "none, so any magnetic order is left out", "terminating_element": null, "segregated_element": null, "method": "Periodic cells of alternating semiconductor and contact, each with two interfaces and its own orientation of the contact, which takes the strain. The learned potential PET-MAD chose each cell's endings and arrangement. Our DFT code then relaxed all but the semiconductor's middle in r²SCAN (PAW, 480 eV). A barrier joins r²SCAN's Fermi level to the bulk's HSE06 band edges through the electrostatic potential in that middle, with spin–orbit coupling in the valence edge. It and the interface energy are means of the cell's two interfaces. The interface energy is against the bulk semiconductor and the strained contact, whose strain energy is the learned potential's, at the chemical potentials given, which are in the middle of any range that is left free, and against the pure element for any added atoms. That with no reservoir has each cell at the potentials that favour it least, of those that the two crystals allow. A relaxation has settled once its forces are under 0.12 eV/Å and the next step promises under 0.03 eV, or once they are under 0.35 eV/Å and two steps have gained under 0.03 eV.", "check_against_measurements": {"summary": "This method failed its comparison with measurements on such contacts. Against 8 published barriers of cleanly laid or reacted contacts on bare 6H-SiC, it was 0.39 eV off (root mean square), and 0.18 eV too high on average. Seven more, on oxygen-covered 3C-SiC, were 0.71 eV too low. Over all 15, the difference between two contacts was 0.51 eV off, which is worse than the 0.41 eV of predicting none, and had the right sign in only 12 of 23 pairs that differ by 0.2 eV or more. Most compounds, and interface energies, are unchecked. The calculated gaps are 0.11 to 0.14 eV under the measured ones in Hara's thesis (Kyoto University). So these values are this method's, and aren't known to be a real contact's.", "properties": {}}, "notes": ["with one cell, the barrier is that of the arrangement found, and another search could give a different one", "every interface is clean and at 0 K; the search lets the outer 3 to 4 Å of each crystal mix, which for a reactive metal can take up most or all of the contact, as that may be only 11 Å thick", "the search is short and can miss the lowest arrangement, and the barriers have no image lowering or band bending", "the k-mesh is shifted to leave out the zone's centre, so states at a band's very edge aren't sampled; a negative barrier means that the Fermi level lies in the band, and its size is rough", "VASP supplied the band edges' small steps from the k-mesh to the true extrema, and the spin–orbit shift"], "electron_barrier_eV": 0.7, "hole_barrier_eV": 1.52, "hse06_band_gap_eV": 2.22, "interface_energy_J_per_m2": 1.47, "interface_energy_with_no_reservoir_J_per_m2": 1.99, "values_are": "means over the cells", "cells_without_a_result": 0, "barrier_standard_error_eV": 0.27, "barrier_standard_error_is": "from the 0.27 eV by which such a contact's cells usually scatter", "chemical_potentials_against_the_elements_eV": {"Si": -0.36, "C": -0.36, "Ni": -0.16, "Ge": -0.49}, "cells": [{"contact_face": "(100)", "contact_strains_percent": [-2.6, -2.6], "area_angstrom2": 47.4, "formula": "C45Ge16Ni56Si50", "electron_barrier_eV": 0.7, "hole_barrier_eV": 1.52, "interface_energy_J_per_m2": 1.47, "k_mesh": [4, 4, 1], "largest_force_eV_per_angstrom": 0.046, "relaxation_settled": true, "thickest_mixed_layer_angstrom": 0.0, "contact_atoms": 72, "contact_atoms_over_3.6_angstrom_from_the_semiconductors": 54, "structure_from_the_learned_potential": {"lattice_angstrom": [[3.079, 6.157, 0.0], [-6.157, 3.079, 0.0], [-1.532, 1.522, 37.925]], "species": ["Ge", "Ge", "Ge", "Ge", "Ni", "Ni", "Ni", "Ni", "Ni", "Ni", "Ni", "Ni", "Ni", "Ni", "Ni", "Ni", "Si", "Si", "Si", "Si", "Si", "C", "C", "C", "C", "C", "Si", "Si", "Si", "Si", "Si", "C", "C", "C", "C", "C", "Si", "Si", "Si", "Si", "Si", "C", "C", "C", "C", "C", "Si", "Si", "Si", "Si", "Si", "C", "C", "C", "C", "C", "Si", "Si", "Si", "Si", "Si", "C", "C", "C", "C", "C", "Si", "Si", "Si", "Si", "Si", "C", "C", "C", "C", "C", "Si", "Si", "Si", "Si", "Si", "C", "C", "C", "C", "C", "Si", "Si", "Si", "Si", "Si", "C", "C", "C", "C", "C", "Si", "Si", "Si", "Si", "Si", "C", "C", "C", "C", "C", "Si", "Si", "Si", "Si", "Si", "Ni", "Ni", "Ni", "Ni", "Ni", "Ni", "Ni", "Ni", "Ni", "Ni", "Ni", "Ni", "Ge", "Ge", "Ge", "Ge", "Ni", "Ni", "Ni", "Ni", "Ni", "Ni", "Ni", "Ni", "Ge", "Ni", "Ge", "Ni", "Ge", "Ni", "Ge", "Ni", "Ni", "Ni", "Ni", "Ni", "Ni", "Ni", "Ni", "Ni", "Ge", "Ni", "Ge", "Ni", "Ge", "Ni", "Ge", "Ni", "Ni", "Ni", "Ni", "Ni", "Ni", "Ni", "Ni", "Ni"], "cartesian_positions_angstrom": [[-2.323, 2.278, -14.156], [-3.837, 6.969, -14.154], [-5.394, 3.851, -14.138], [-0.77, 5.397, -14.137], [-3.082, 4.625, -14.039], [-0.002, 3.085, -14.042], [-1.541, 7.703, -14.003], [1.536, 6.162, -13.941], [-1.743, 3.473, -12.264], [-4.416, 5.782, -12.257], [-4.181, 3.308, -12.195], [-1.979, 5.942, -12.192], [0.308, 4.765, -12.096], [-0.313, 1.413, -12.096], [-3.22, 8.062, -12.068], [0.141, 7.347, -12.068], [-1.539, 7.703, -10.491], [-1.262, 4.65, -10.389], [-4.897, 4.596, -10.39], [1.567, 4.63, -10.323], [-1.57, 1.534, -10.322], [-1.53, 6.172, -9.29], [-4.628, 3.075, -9.289], [-4.626, 6.134, -9.267], [-1.533, 3.111, -9.267], [1.54, 6.161, -9.199], [-3.071, 6.141, -8.2], [-3.086, 3.103, -8.199], [-0.0, 3.082, -8.156], [-3.071, 9.228, -8.156], [-0.007, 6.172, -8.157], [-3.082, 1.562, -7.09], [-3.074, 7.68, -7.089], [-3.078, 4.622, -7.088], [-0.006, 4.624, -7.075], [0.005, 1.539, -7.074], [-1.538, 7.699, -5.993], [1.542, 4.617, -5.994], [-1.542, 1.544, -5.992], [-4.613, 4.621, -5.989], [-1.543, 4.619, -5.988], [-4.619, 3.08, -4.9], [1.54, 3.081, -4.899], [1.539, 6.158, -4.903], [-1.54, 3.08, -4.898], [-1.539, 6.16, -4.9], [0.0, 6.157, -3.81], [-3.079, 3.079, -3.81], [-3.079, 6.157, -3.81], [0.0, 0.0, -3.81], [0.0, 3.079, -3.81], [-3.079, 1.539, -2.721], [-3.079, 4.618, -2.721], [-3.079, 7.696, -2.721], [0.0, 1.539, -2.721], [0.0, 4.618, -2.721], [1.539, 4.618, -1.633], [-1.539, 1.539, -1.633], [-1.539, 4.618, -1.633], [-1.539, 7.696, -1.633], [-4.618, 4.618, -1.633], [1.539, 6.157, -0.544], [-1.539, 3.079, -0.544], [-1.539, 6.157, -0.544], [-4.618, 3.079, -0.544], [1.539, 3.079, -0.544], [-3.079, 6.157, 0.544], [0.0, 0.0, 0.544], [0.0, 3.079, 0.544], [0.0, 6.157, 0.544], [-3.079, 3.079, 0.544], [-3.079, 7.696, 1.633], [0.0, 1.539, 1.633], [0.0, 4.618, 1.633], [-3.079, 1.539, 1.633], [-3.079, 4.618, 1.633], [-1.539, 4.618, 2.721], [-1.539, 7.696, 2.721], [-4.618, 4.618, 2.721], [1.539, 4.618, 2.721], [-1.539, 1.539, 2.721], [-1.539, 6.157, 3.81], [-4.618, 3.079, 3.81], [1.539, 3.079, 3.81], [1.539, 6.157, 3.81], [-1.539, 3.079, 3.81], [-0.002, 3.075, 4.903], [-0.001, 6.16, 4.899], [-3.077, 3.072, 4.899], [-3.076, 6.156, 4.903], [0.0, -0.002, 4.903], [0.004, 4.622, 5.985], [-3.083, 4.609, 5.985], [-3.058, 7.697, 5.998], [0.0, 7.694, 5.998], [-0.02, 1.534, 5.998], [-4.63, 4.609, 7.068], [1.553, 4.621, 7.066], [-1.539, 4.614, 7.067], [-1.559, 1.529, 7.11], [-1.518, 7.701, 7.11], [-4.618, 6.154, 8.112], [-1.511, 6.146, 8.179], [-1.567, 3.082, 8.178], [1.549, 6.142, 8.199], [-4.628, 3.086, 8.198], [0.01, 3.045, 9.236], [-3.086, 6.18, 9.236], [0.03, 5.872, 9.3], [-3.107, 3.355, 9.3], [0.002, -0.002, 9.401], [-3.434, 7.553, 10.978], [0.357, 1.672, 10.979], [-3.217, 4.92, 11.008], [0.141, 4.301, 11.008], [-4.391, 2.634, 11.108], [1.316, 6.591, 11.108], [-1.157, 6.354, 11.172], [-1.92, 2.872, 11.175], [1.54, 3.072, 12.854], [3.08, 6.151, 12.92], [0.0, 7.69, 12.954], [-1.539, 4.612, 12.955], [0.774, 5.377, 13.054], [-3.85, 3.845, 13.054], [-2.345, 6.933, 13.07], [-0.732, 2.289, 13.07], [-5.381, 4.613, 14.798], [-3.082, 5.38, 14.798], [-2.303, 3.069, 14.798], [0.007, 3.841, 14.797], [-3.852, 7.687, 14.798], [-1.538, 8.464, 14.797], [-0.772, 6.152, 14.799], [1.54, 6.914, 14.796], [-3.844, 3.84, 16.619], [-4.616, 6.149, 16.612], [-0.766, 2.301, 16.617], [-1.537, 4.61, 16.608], [-2.306, 6.918, 16.617], [-3.077, 9.228, 16.609], [0.771, 5.38, 16.619], [0.002, 7.689, 16.61], [-5.385, 4.608, 18.421], [-3.076, 5.378, 18.421], [-2.306, 3.07, 18.419], [0.002, 3.84, 18.421], [-3.845, 7.688, 18.421], [-1.537, 8.458, 18.419], [-0.768, 6.148, 18.419], [1.542, 6.917, 18.419], [-3.844, 3.838, 20.224], [-4.614, 6.148, 20.229], [-0.765, 2.3, 20.221], [-1.536, 4.608, 20.232], [-2.305, 6.916, 20.221], [-3.075, 9.226, 20.231], [0.774, 5.378, 20.224], [0.003, 7.687, 20.228], [-5.39, 4.608, 22.043], [-3.077, 5.372, 22.042], [-2.304, 3.062, 22.041], [0.006, 3.842, 22.041], [-3.838, 7.685, 22.044], [-1.533, 8.451, 22.042], [-0.766, 6.152, 22.042], [1.541, 6.92, 22.043]]}, "structure_relaxed_in_r2scan": {"lattice_angstrom": [[3.079, 6.157, 0.0], [-6.157, 3.079, 0.0], [-1.535, 1.526, 37.943]], "species": ["Ge", "Ge", "Ge", "Ge", "Ni", "Ni", "Ni", "Ni", "Ni", "Ni", "Ni", "Ni", "Ni", "Ni", "Ni", "Ni", "Si", "Si", "Si", "Si", "Si", "C", "C", "C", "C", "C", "Si", "Si", "Si", "Si", "Si", "C", "C", "C", "C", "C", "Si", "Si", "Si", "Si", "Si", "C", "C", "C", "C", "C", "Si", "Si", "Si", "Si", "Si", "C", "C", "C", "C", "C", "Si", "Si", "Si", "Si", "Si", "C", "C", "C", "C", "C", "Si", "Si", "Si", "Si", "Si", "C", "C", "C", "C", "C", "Si", "Si", "Si", "Si", "Si", "C", "C", "C", "C", "C", "Si", "Si", "Si", "Si", "Si", "C", "C", "C", "C", "C", "Si", "Si", "Si", "Si", "Si", "C", "C", "C", "C", "C", "Si", "Si", "Si", "Si", "Si", "Ni", "Ni", "Ni", "Ni", "Ni", "Ni", "Ni", "Ni", "Ni", "Ni", "Ni", "Ni", "Ge", "Ge", "Ge", "Ge", "Ni", "Ni", "Ni", "Ni", "Ni", "Ni", "Ni", "Ni", "Ge", "Ni", "Ge", "Ni", "Ge", "Ni", "Ge", "Ni", "Ni", "Ni", "Ni", "Ni", "Ni", "Ni", "Ni", "Ni", "Ge", "Ni", "Ge", "Ni", "Ge", "Ni", "Ge", "Ni", "Ni", "Ni", "Ni", "Ni", "Ni", "Ni", "Ni", "Ni"], "cartesian_positions_angstrom": [[-2.324, 2.286, -14.166], [-3.836, 6.959, -14.166], [-5.398, 3.849, -14.166], [-0.763, 5.395, -14.166], [-3.081, 4.623, -14.026], [-0.001, 3.083, -14.013], [-1.541, 7.701, -14.01], [1.537, 6.161, -13.942], [-1.728, 3.473, -12.266], [-4.432, 5.776, -12.262], [-4.206, 3.3, -12.226], [-1.953, 5.947, -12.225], [0.314, 4.806, -12.096], [-0.315, 1.363, -12.097], [-3.218, 8.03, -12.068], [0.138, 7.374, -12.068], [-1.539, 7.698, -10.465], [-1.295, 4.649, -10.378], [-4.864, 4.59, -10.378], [1.577, 4.62, -10.316], [-1.579, 1.54, -10.316], [-1.533, 6.167, -9.272], [-4.625, 3.072, -9.272], [-4.623, 6.134, -9.254], [-1.534, 3.104, -9.254], [1.539, 6.158, -9.202], [-3.074, 6.135, -8.184], [-3.084, 3.102, -8.183], [-0.0, 3.08, -8.15], [-3.074, 9.225, -8.152], [-0.004, 6.169, -8.152], [-3.081, 1.556, -7.084], [-3.076, 7.681, -7.084], [-3.078, 4.619, -7.075], [-0.005, 4.621, -7.072], [0.006, 1.537, -7.072], [-1.54, 7.697, -5.991], [1.541, 4.617, -5.99], [-1.541, 1.542, -5.991], [-4.615, 4.62, -5.985], [-1.542, 4.616, -5.985], [-4.619, 3.079, -4.9], [1.54, 3.08, -4.898], [1.539, 6.158, -4.902], [-1.54, 3.077, -4.898], [-1.538, 6.158, -4.9], [0.0, 6.157, -3.81], [-3.079, 3.079, -3.81], [-3.079, 6.157, -3.81], [0.0, 0.0, -3.81], [0.0, 3.079, -3.81], [-3.079, 1.539, -2.721], [-3.079, 4.618, -2.721], [-3.079, 7.696, -2.721], [0.0, 1.539, -2.721], [0.0, 4.618, -2.721], [1.539, 4.618, -1.633], [-1.539, 1.539, -1.633], [-1.539, 4.618, -1.633], [-1.539, 7.696, -1.633], [-4.618, 4.618, -1.633], [1.539, 6.157, -0.544], [-1.539, 3.079, -0.544], [-1.539, 6.157, -0.544], [-4.618, 3.079, -0.544], [1.539, 3.079, -0.544], [-3.079, 6.157, 0.544], [0.0, 0.0, 0.544], [0.0, 3.079, 0.544], [0.0, 6.157, 0.544], [-3.079, 3.079, 0.544], [-3.079, 7.696, 1.633], [0.0, 1.539, 1.633], [0.0, 4.618, 1.633], [-3.079, 1.539, 1.633], [-3.079, 4.618, 1.633], [-1.539, 4.618, 2.721], [-1.539, 7.696, 2.721], [-4.618, 4.618, 2.721], [1.539, 4.618, 2.721], [-1.539, 1.539, 2.721], [-1.539, 6.157, 3.81], [-4.618, 3.079, 3.81], [1.539, 3.079, 3.81], [1.539, 6.157, 3.81], [-1.539, 3.079, 3.81], [-0.001, 3.075, 4.9], [-0.001, 6.159, 4.896], [-3.077, 3.075, 4.896], [-3.077, 6.159, 4.9], [0.0, -0.001, 4.902], [0.003, 4.622, 5.981], [-3.081, 4.612, 5.981], [-3.062, 7.698, 5.994], [0.0, 7.695, 5.987], [-0.015, 1.536, 5.994], [-4.629, 4.612, 7.061], [1.551, 4.621, 7.061], [-1.539, 4.616, 7.059], [-1.561, 1.532, 7.094], [-1.517, 7.7, 7.094], [-4.617, 6.156, 8.111], [-1.514, 6.149, 8.163], [-1.563, 3.082, 8.163], [1.548, 6.148, 8.182], [-4.626, 3.084, 8.182], [0.002, 3.037, 9.224], [-3.08, 6.193, 9.225], [0.03, 5.908, 9.287], [-3.107, 3.322, 9.286], [0.0, -0.002, 9.374], [-3.406, 7.554, 10.976], [0.328, 1.674, 10.976], [-3.26, 4.929, 11.005], [0.183, 4.299, 11.005], [-4.401, 2.662, 11.132], [1.324, 6.565, 11.134], [-1.152, 6.34, 11.172], [-1.926, 2.887, 11.172], [1.54, 3.073, 12.85], [3.08, 6.151, 12.917], [0.0, 7.691, 12.933], [-1.538, 4.612, 12.92], [0.775, 5.373, 13.074], [-3.85, 3.851, 13.073], [-2.336, 6.934, 13.074], [-0.742, 2.289, 13.073], [-5.373, 4.614, 14.791], [-3.077, 5.393, 14.788], [-2.314, 3.074, 14.783], [0.001, 3.829, 14.787], [-3.86, 7.687, 14.792], [-1.543, 8.455, 14.793], [-0.762, 6.148, 14.784], [1.546, 6.924, 14.793], [-3.846, 3.842, 16.623], [-4.616, 6.15, 16.61], [-0.767, 2.302, 16.627], [-1.537, 4.61, 16.599], [-2.307, 6.919, 16.627], [-3.077, 9.228, 16.604], [0.771, 5.379, 16.623], [0.002, 7.689, 16.601], [-5.386, 4.61, 18.425], [-3.075, 5.379, 18.426], [-2.306, 3.072, 18.421], [0.001, 3.841, 18.426], [-3.845, 7.688, 18.425], [-1.537, 8.459, 18.422], [-0.768, 6.148, 18.421], [1.542, 6.918, 18.422], [-3.845, 3.839, 20.221], [-4.615, 6.149, 20.246], [-0.768, 2.301, 20.225], [-1.537, 4.61, 20.249], [-2.305, 6.918, 20.225], [-3.076, 9.227, 20.244], [0.772, 5.38, 20.221], [0.003, 7.688, 20.237], [-5.381, 4.604, 22.055], [-3.074, 5.385, 22.065], [-2.319, 3.07, 22.061], [0.0, 3.833, 22.065], [-3.85, 7.693, 22.055], [-1.534, 8.444, 22.057], [-0.754, 6.148, 22.061], [1.54, 6.931, 22.057]]}}], "notes_on_the_results": {"notes": ["the search could add or remove atoms at the chemical potentials given, as if from a reservoir, and the interface energy includes what that gained; had the two crystals been their only source, with pure elements left over, the same cells would give 1.99 J/m², or less if those elements reacted in turn"]}, "run_times": ["structure search with the learned potential PET-MAD, 2 runs (167 to 191 atoms): 711 to 925 s each on 16 vCPUs (AMD EPYC, Intel Xeon).", "r²SCAN relaxation in our DFT code (167 atoms): 149 s on 16 vCPUs (AMD EPYC).", "r²SCAN single point in our DFT code (167 atoms): 1,160 s on 16 vCPUs (AMD EPYC)."]}